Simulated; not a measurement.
{"formula": "In2SeS", "space_group": "P3m1", "property": "effective masses", "method": {"name": "r²SCAN+rVV10 without spin–orbit coupling or phonons, as the bare bands' conductivity masses, averaged over each edge's carriers at 300 K", "program": "The DFT code and BoltzTraP2 26.3.1", "known_error": "In our tests against HSE06 with spin–orbit coupling, r²SCAN's mean masses were 8% off for the electrons of 12 semiconductors and 13% off for the holes of nine, which were mostly too light."}, "notes": ["A carrier's mass is the harmonic mean over directions.", "The distance to the next band is the least at one k-point, among the states within 0.1 eV of the edge."], "caution": "The crystal's structure or ground state is in some doubt; see the notes after the results.", "structure": {"cell": {"a": 4.01, "c": 9.244}, "sites": [["In", "1a", 0, 0, 0], ["In", "1b", "1/3", "2/3", 0.4262], ["Se", "1a", 0, 0, 0.5609], ["S", "1b", "1/3", "2/3", 0.1664]], "relaxed_in": "r²SCAN+rVV10", "starting_structure": "a calculated one from the Alexandria database"}, "values": {"electron_mass_mₑ": 0.22, "electron_masses_by_direction_mₑ": {"in the ab plane": 0.21, "along c": 0.24}, "electron_density_of_states_mass_mₑ": 0.21, "effective_density_of_conduction_states_at_300_K_per_cm3": 2.4e+18, "conduction_bottom_at": "A", "distance_to_the_next_conduction_band_eV": 2.01, "hole_mass_mₑ": 0.68, "hole_masses_by_direction_mₑ": {"in the ab plane": 0.76, "along c": 0.56}, "hole_density_of_states_mass_mₑ": 1.0, "effective_density_of_valence_states_at_300_K_per_cm3": 2.7e+19, "valence_top_at": "K", "distance_to_the_next_valence_band_eV": 2.83}, "ground_state": {"method": "r²SCAN+rVV10", "program": "dft", "energy_above_hull_meV_per_atom": 159, "magnetic_order": "none"}, "notes_on_the_results": {"notes": ["The remaining notes are on the crystal's structure and ground state.", "At its size, the gap in r²SCAN+rVV10 is typically 20 to 40% too narrow, by our tests, and can be under half the real one."]}, "run_times": {"this_property": ["r²SCAN+rVV10 single point with band energies, 4 runs (4 atoms, 243 k-points): from 7 s (bands at 58 k-points) to 16 s (bands at 148 k-points) on 4 vCPUs (AMD EPYC), summing to 42 s.", "r²SCAN+rVV10 single point with band energies, 2 runs (4 atoms, 243 k-points, bands at 320 k-points): 7 to 9 s each on 16 vCPUs (AMD EPYC).", "BoltzTraP2, band interpolation and Boltzmann transport (4 atoms, 2 bands, 270 irreducible k-points): 25 s on 4 vCPUs (Intel Xeon).", "Together these used 8.7 vCPU-minutes."]}}